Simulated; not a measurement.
{"formula": "C10H10Br2HgN6O2", "space_group": "P-1", "property": "refractive index and optical absorption", "method": {"name": "r²SCAN+rVV10 by independent particles, moved to HSE06's gap, without excitons, local fields, phonons or spin–orbit coupling", "program": "dft", "known_error": "In our tests on 54 crystals with direct gaps over 1.2 eV, it missed the refractive index measured below the gap by 3% on average, while Abbe numbers were about a quarter too high, and absorption near the edge was often only half the measured."}, "notes": ["Local fields would lower the index and the absorption most for light polarised perpendicular to its chains. If p, d or f levels of Hg form a band edge, spin–orbit coupling mixes them, which can brighten a weak or forbidden transition, though not one that parity forbids, and can shrink the spread between polarisations.", "The onsets share the error of HSE06's gap. In our tests on 150 semiconductors to which it gave 1 to 4 eV, HSE06 missed the measured gap by 0.3 eV on average, and was up to about 1 eV too narrow in ionic ones.", "Coordinates of k are in the reciprocal axes of the conventional cell.", "The remaining notes are on the crystal's structure and ground state.", "The gap in r²SCAN+rVV10 is typically 20 to 30% too narrow, by our tests."], "structure": {"cell": {"a": 3.863, "b": 6.404, "c": 14.736, "alpha": 102.13, "beta": 93.23, "gamma": 98.31}, "sites": [["Hg", "1a", 0, 0, 0], ["C", "2i", 0.1064, 0.4814, 0.7077], ["C", "2i", 0.1039, 0.5785, 0.8016], ["C", "2i", 0.1227, 0.1423, 0.2395], ["C", "2i", 0.1258, 0.2416, 0.3331], ["C", "2i", 0.2785, 0.1362, 0.4042], ["O", "2i", 0.409, 0.9701, 0.3769], ["N", "2i", 0.0094, 0.2327, 0.1725], ["N", "2i", 0.0078, 0.4291, 0.3599], ["N", "2i", 0.2727, 0.2306, 0.4932], ["H", "2i", 0.2022, 0.3285, 0.6874], ["H", "2i", 0.1954, 0.5049, 0.8565], ["H", "2i", 0.1575, 0.3635, 0.5128], ["H", "2i", 0.2169, -0.0108, 0.2189], ["H", "2i", 0.3842, 0.1629, 0.5426], ["Br", "2i", 0.3769, 0.749, 0.0586]], "relaxed_in": "r²SCAN+rVV10", "starting_structure": "a measured one from the Crystallography Open Database"}, "values": {"refractive_index_at_long_wavelengths": 1.86, "electronic_permittivity": 3.46, "refractive_index_at_589_nm": 1.92, "refractive_index_at_589_nm_by_polarisation": {"at 35° from a": 1.67, "at 30° from c": 1.95, "at 32° from b": 2.1}, "birefringence_at_long_wavelengths": 0.39, "birefringence_at_589_nm": 0.432, "abbe_number": 20, "onset_of_direct_absorption_at_1_per_μm_eV": 3.63, "onset_above_band_gap_eV": 0.47, "onset_of_direct_absorption_at_10_per_μm_eV": 4.49, "direct_absorption_at_589_nm_per_μm": 0, "efficiency_of_an_ideal_solar_cell_0.5_μm_thick_by_direct_absorption_percent": 1.2}, "ground_state": {"method": "r²SCAN+rVV10", "program": "dft", "energy_above_hull_meV_per_atom": 210, "magnetic_order": "none"}, "notes_on_the_results": {"notes": ["Every transition is moved up by 0.88 eV, which makes the least direct gap 3.17 eV, as in HSE06. That is also its band gap, to within 0.02 eV.", "The transition across r²SCAN+rVV10's least direct gap, at the zone-boundary point k = (0, 0.5, −0.5), is forbidden or nearly so: its Kane energy 2|p|²/m is under 0.01 eV. The first transition at that point whose mean Kane energy is 1 eV or more lies 2.19 eV higher.", "Direct absorption that is under 1 per μm, but can still matter in a thick piece, begins at the least direct gap of 3.17 eV.", "Some polarisation reaches 1 per μm at 3.34 eV, and at 4.12 eV all of them do, a spread of 0.77 eV. The first polarisation lies at 51° from c and the last at 47° from b, 79° apart. In between, the strongest absorption falls back to 1.1 per μm, at 3.53 eV.", "Up to 10 eV, the mean ε₂, smoothed by 0.1 eV, has peaks of 5.4 at 5.3 eV, 3.2 at 6.1 eV and 3.5 at 7.7 eV.", "Sunlight (AM1.5G) offers 1.2 mA/cm² above the band gap of 3.16 eV, of which a film 500 nm thick on a mirror, with no reflection at its front, absorbs 0.5. With only the radiative loss of a perfect absorber with that gap, a film's efficiency would be 1.2%.", "The remaining notes are on the crystal's structure and ground state.", "Its volume ends 7% smaller than in the measured structure from which it began. The calculation leaves out thermal and zero-point expansion."]}, "run_times": {"this_property": ["HSE06 single point with band energies (31 atoms, 32 k-points, bands at 6 k-points): 18 s on 16 vCPUs (AMD EPYC).", "r²SCAN+rVV10 single point with independent-particle optics (31 atoms, 56 k-points, 28-point k-mesh for the optics, 145 bands, k·p interpolation between the k-points): 28 s on 16 vCPUs (Intel Xeon).", "r²SCAN+rVV10 single point with independent-particle optics (31 atoms, 56 k-points, 1 k-point for the optics, 42 empty bands): 26 s on 16 vCPUs (Intel Xeon).", "Together these used 19 vCPU-minutes."]}}